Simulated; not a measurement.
{"formula": "Sc3RuZn2", "space_group": "P4/mmm", "property": "surface energy and work function", "of": {"face": "(1 0 0)", "termination": "half a plane of Sc, with RuZn2 at 1.64 Å beneath it as cut"}, "method": {"name": "r²SCAN on a slab", "program": "dft", "known_error": "In our r²SCAN tests, work functions were 0.2 eV too low on average and up to 0.7 (37 faces of 16 crystals), and five elements' mean surface energies within 21% of measurement; compounds' are untested."}, "notes": ["The surface stress is rough: in our test on one face of a metal, it went from 0.8 to 1.9 N/m with the mesh and the thickness.", "The cut leaves half of one plane on each side, and a face that ends in a whole plane can have very different values.", "The cut breaks 24.6 Sc–Zn (2.89 Å), 12.3 Sc–Ru (2.77 Å), 12.3 Sc–Sc (3.02 to 3.28 Å) and 6.1 Zn–Zn (3.28 Å) bonds per nm², for the two new faces together.", "The slab is bare and stoichiometric. A learned potential (PET-OMat) chose its cut and starting positions, from which r²SCAN relaxed it. A reconstruction may have been missed, and no other thickness was tried."], "structure": {"cell": {"a": 3.282, "c": 9.913}, "sites": [["Sc", "1a", 0, 0, 0], ["Sc", "2g", 0, 0, 0.3475], ["Ru", "1d", 0.5, 0.5, 0.5], ["Zn", "2h", 0.5, 0.5, 0.173]], "relaxed_in": "r²SCAN", "starting_structure": "a calculated one from the Alexandria database", "slab": {"atoms": 60, "thickness_A": 16.4, "surface_cell": {"a": 3.28, "b": 19.83, "gamma": 90.0}}}, "values": {"surface_energy_J_per_m2": 1.84, "work_function_eV": 3.15, "tensile_surface_stress_averaged_over_directions_N_per_m": 1.9, "outer_atoms_move_out_from_slab_middle_A": {"Sc": -0.16}}, "ground_state": {"method": "r²SCAN", "program": "dft", "energy_above_hull_meV_per_atom": 0, "magnetic_order": "none"}, "notes_on_the_results": {"notes": ["Another cut of this face gives 1.81 J/m², as the mean of its two sides."]}, "run_times": {"this_property": ["The learned potential PET-OMat, first guess at the structure, which DFT may not use (6 atoms): 7 s on 4 vCPUs (AMD EPYC).", "The learned potential PET-OMat, screening and relaxations of candidate slabs, 3 runs (at most 112 atoms): from 36 s (1 face) to 3.6 min (14 faces) on 16 vCPUs, summing to 5.1 min.", "r²SCAN relaxation in a fixed cell, 4 runs (cell with vacuum): from 16 s (12 atoms, 121 k-points, 4 steps) to 2.2 min (60 atoms, 22 k-points, 6 steps) on 16 vCPUs, summing to 3.7 min.", "r²SCAN single point, 4 runs: from 25 s (6 atoms, 2,023 k-points) to 73 s (12 atoms, 289 k-points, cell with vacuum) on 4 vCPUs (Intel Xeon), summing to 3.2 min.", "r²SCAN single point, 4 runs: from 18 s (12 atoms, 1,020 k-points) to 97 s (60 atoms, 51 k-points, cell with vacuum) on 16 vCPUs (Intel Xeon), summing to 4.5 min.", "Together these used 3.8 vCPU-hours.", "These runs were for 4 cuts of its faces together."]}}